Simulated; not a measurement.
{"material": "Al(111) on Hf-ended SrHfO₃(010) (orthorhombic perovskite structure)", "family": "metal films on ceramics with which they would react", "design": {"metal": "Al(111)", "substrate": "SrHfO3(010):Hf"}, "interface": "Al(111) on Hf-ended SrHfO₃(010) (orthorhombic perovskite structure)", "metal_structure": "fcc", "model": "A clean film on a clean face, at 0 K. It is strained to a common cell with at least six of its atoms to a layer, and never to a smaller one or a multiple of that, even where the two lattices match, so it usually meets the face at many different sites. The work of adhesion is the work to part them, or twice the metal's surface energy if that is less. The contact angle follows from it by the Young–Dupré equation.", "method": "r²SCAN+rVV10 with PAW at 450 eV, in the DFT code. The learned potential PET-MAD searched for the face's reconstruction and the film's placing, and DFT relaxed the lowest that it found, with the ceramic's lower half held and the film's outer layers rigid. There is no dipole correction. Each material's crystal and surface energy, and an insulator's band edges, were calculated once beforehand, and aren't among this design's timed runs.", "check_against_measurements": {"summary": "This method failed its check. On 45 pairs that would react, changes in the work of adhesion were 1.3 J/m² from those of liquid drops, mostly read at second hand, where 0.45 was allowed and predicting none gives 0.94. Under half of the large changes had the right sign. The drops' works were divided by 0.78, for temperature. A real drop lies on the products of its reaction, while this film lies on the unreacted crystal. The angle was not scored, and the height and any barrier are unchecked.", "properties": {}}, "warnings": ["This face's ending names its highest atoms, or an ionic crystal's highest cation, which needn't make up its whole outer plane."], "work_of_adhesion_J_per_m2": 1.11, "work_to_part_J_per_m2": 1.11, "work_to_part_before_sides_relax_J_per_m2": 1.78, "work_to_part_by_PET_MAD_J_per_m2": 0.83, "given_back_as_sides_relax_J_per_m2": {"film": 0.23, "ceramic": 0.44}, "contact_angle_degrees": 86, "metal_surface_energy_J_per_m2": 1.03, "ceramic_surface_energy_mean_of_both_faces_J_per_m2": 1.52, "first_layer_above_highest_ceramic_atom_angstrom": 2.34, "first_layer_to_nearest_ceramic_atom": {"Al–Sr": {"least_angstrom": 4.39, "mean_angstrom": 5.04, "film_atoms": 15, "film_atoms_near_the_least": 4, "near_means_within_angstrom": 0.35}, "Al–O": {"least_angstrom": 1.85, "mean_angstrom": 3.05, "film_atoms": 15, "film_atoms_near_the_least": 4, "near_means_within_angstrom": 0.35}, "Al–Hf": {"least_angstrom": 3.07, "mean_angstrom": 3.35, "film_atoms": 15, "film_atoms_near_the_least": 10, "near_means_within_angstrom": 0.35}}, "in_the_top_angstrom_of_a_cell_of_the_bare_face": "4 O and 2 Hf", "area_angstrom2": 99.8, "film_principal_strains": [0.0017, -0.0364], "angle_as_laid_between_film_shortest_in_plane_bond_and_face_shortest_repeat_degrees": 15.9, "k_mesh": [3, 2, 1], "electron_barrier_with_HSE06_edges_eV": 1.96, "ceramic_HSE06_gap_on_its_mesh_eV": 5.88, "barrier_range_over_the_middle_atoms_eV": 0.61, "barrier_definition": "The bulk's HSE06 conduction edge, lined up on the electrostatic potential at the slab's middle atoms, less the slab's r²SCAN+rVV10 Fermi level. The range is the span of those atoms' line-ups. That span is between single sites of a thin, relaxed slab, and isn't the mean's error. In 173 test designs the innermost atoms alone moved the mean by at most about 0.25 eV.", "bulk_HSE06_and_r2SCAN_edges_seconds_on_16_CPUs": 79, "crystals": ["SrHfO₃ is indexed in Pnma, with a = 5.781 Å, b = 8.139 Å, c = 5.754 Å, as DFT relaxed it. It started from the Materials Project's entry mp-3378, which PET-MAD relaxed first."], "structure_relaxed_by_PET_MAD": {"cell_angstrom": [[5.754, 5.781, 0.0], [-11.507, 5.781, 0.0], [0.0, 0.0, 27.06]], "elements": ["Sr", "Sr", "Sr", "Sr", "Sr", "Sr", "O", "O", "O", "O", "O", "O", "O", "O", "O", "O", "O", "O", "Hf", "Hf", "Hf", "Hf", "Hf", "Hf", "O", "O", "O", "O", "O", "O", "Sr", "Sr", "Sr", "Sr", "Sr", "Sr", "O", "O", "O", "O", "O", "O", "O", "O", "O", "O", "O", "O", "Hf", "Hf", "Hf", "Hf", "Hf", "Hf", "O", "O", "O", "O", "O", "O", "Al", "Al", "Al", "Al", "Al", "Al", "Al", "Al", "Al", "Al", "Al", "Al", "Al", "Al", "Al", "Al", "Al", "Al", "Al", "Al", "Al", "Al", "Al", "Al", "Al", "Al", "Al", "Al", "Al", "Al", "Al", "Al", "Al", "Al", "Al", "Al", "Al", "Al", "Al", "Al", "Al", "Al", "Al", "Al", "Al", "Al", "Al", "Al", "Al", "Al", "Al", "Al", "Al", "Al", "Al", "Al", "Al", "Al", "Al", "Al"], "positions_angstrom": [[-5.853, 11.34, 5.641], [-0.099, 5.559, 5.641], [-5.853, 5.559, 5.641], [-2.777, 8.449, 5.642], [-8.531, 8.449, 5.642], [-2.777, 2.668, 5.642], [-0.382, 8.822, 5.5], [-6.136, 8.822, 5.5], [-0.382, 3.041, 5.5], [-2.494, 5.931, 5.5], [-8.248, 5.931, 5.5], [3.26, 5.931, 5.5], [-4.088, 9.878, 7.228], [1.665, 4.096, 7.228], [-4.088, 4.096, 7.228], [-4.542, 6.987, 7.228], [-10.296, 6.987, 7.228], [1.212, 6.987, 7.228], [-2.884, 5.756, 7.483], [-8.638, 5.756, 7.483], [2.87, 5.756, 7.483], [-5.747, 8.646, 7.483], [0.007, 2.865, 7.483], [0.007, 8.646, 7.483], [-7.004, 4.524, 7.822], [-7.004, 10.305, 7.822], [-1.251, 4.524, 7.822], [-1.626, 7.414, 7.822], [-7.38, 7.414, 7.822], [-1.626, 1.633, 7.822], [-2.797, 8.706, 9.613], [2.838, 2.96, 9.617], [-2.839, 3.055, 9.611], [-0.082, 5.888, 9.602], [-5.758, 5.796, 9.63], [0.034, 0.088, 9.604], [-8.985, 5.566, 9.577], [2.398, 5.726, 9.6], [-3.23, 5.86, 9.599], [-5.279, 8.628, 9.602], [0.333, 3.066, 9.572], [-5.36, 2.768, 9.598], [-1.448, 7.266, 11.253], [-7.171, 7.234, 11.202], [-1.494, 1.519, 11.183], [-7.219, 4.328, 11.301], [4.343, 4.381, 11.075], [-1.361, 4.423, 11.322], [-5.825, 8.715, 11.509], [0.003, 2.885, 11.548], [-5.774, 2.942, 11.576], [-2.836, 5.792, 11.593], [-8.635, 5.84, 11.542], [2.95, 5.801, 11.507], [-4.202, 7.451, 12.032], [1.431, 1.456, 11.374], [1.31, 7.017, 12.03], [-4.536, 10.343, 12.05], [1.699, 4.118, 12.033], [-4.296, 4.349, 11.566], [-2.541, 2.654, 14.659], [-0.536, 4.617, 14.621], [-3.317, 5.279, 14.687], [-6.089, 6.024, 14.672], [-8.754, 6.857, 14.591], [0.125, 1.859, 14.574], [1.202, 6.728, 13.851], [-1.438, 7.227, 14.568], [-4.084, 7.741, 13.854], [-6.761, 8.756, 14.553], [2.008, 3.823, 13.83], [-5.308, 3.407, 14.686], [-8.07, 4.068, 14.612], [-4.851, 10.645, 13.848], [3.904, 5.698, 14.527], [-1.442, 1.447, 16.894], [0.494, 3.393, 16.902], [-2.199, 4.159, 16.968], [-4.909, 4.925, 16.977], [-7.613, 5.699, 16.926], [-10.278, 6.468, 16.878], [2.377, 5.304, 16.839], [-0.285, 6.093, 16.938], [-2.996, 6.869, 16.913], [-5.657, 7.633, 16.893], [-8.356, 8.418, 16.931], [-4.135, 2.204, 16.923], [-1.082, 8.769, 16.922], [-3.777, 9.551, 16.918], [-6.416, 10.328, 16.818], [-0.323, 0.319, 19.256], [1.595, 2.246, 19.256], [-1.09, 3.017, 19.256], [-3.775, 3.788, 19.256], [-6.46, 4.558, 19.256], [-9.145, 5.329, 19.256], [3.513, 4.173, 19.256], [0.828, 4.944, 19.256], [-1.857, 5.715, 19.256], [-4.542, 6.485, 19.256], [-7.227, 7.256, 19.256], [2.746, 6.871, 19.256], [0.061, 7.642, 19.256], [-2.624, 8.412, 19.256], [-5.309, 9.183, 19.256], [-2.624, 2.631, 21.56], [-0.706, 4.558, 21.56], [-3.392, 5.329, 21.56], [-6.076, 6.1, 21.56], [-8.762, 6.871, 21.56], [0.061, 1.861, 21.56], [1.212, 6.485, 21.56], [-1.474, 7.256, 21.56], [-4.159, 8.027, 21.56], [-6.844, 8.798, 21.56], [1.979, 3.788, 21.56], [-5.309, 3.402, 21.56], [-7.994, 4.173, 21.56], [-4.926, 10.725, 21.56], [3.897, 5.715, 21.56]]}, "structure_relaxed_by_DFT": {"cell_angstrom": [[5.754, 5.781, 0.0], [-11.507, 5.781, 0.0], [0.0, 0.0, 27.06]], "elements": ["Sr", "Sr", "Sr", "Sr", "Sr", "Sr", "O", "O", "O", "O", "O", "O", "O", "O", "O", "O", "O", "O", "Hf", "Hf", "Hf", "Hf", "Hf", "Hf", "O", "O", "O", "O", "O", "O", "Sr", "Sr", "Sr", "Sr", "Sr", "Sr", "O", "O", "O", "O", "O", "O", "O", "O", "O", "O", "O", "O", "Hf", "Hf", "Hf", "Hf", "Hf", "Hf", "O", "O", "O", "O", "O", "O", "Al", "Al", "Al", "Al", "Al", "Al", "Al", "Al", "Al", "Al", "Al", "Al", "Al", "Al", "Al", "Al", "Al", "Al", "Al", "Al", "Al", "Al", "Al", "Al", "Al", "Al", "Al", "Al", "Al", "Al", "Al", "Al", "Al", "Al", "Al", "Al", "Al", "Al", "Al", "Al", "Al", "Al", "Al", "Al", "Al", "Al", "Al", "Al", "Al", "Al", "Al", "Al", "Al", "Al", "Al", "Al", "Al", "Al", "Al", "Al"], "positions_angstrom": [[-5.853, 11.34, 5.641], [-0.099, 5.559, 5.641], [-5.853, 5.559, 5.641], [-2.777, 8.449, 5.642], [-8.531, 8.449, 5.642], [-2.777, 2.668, 5.642], [-0.382, 8.822, 5.5], [-6.136, 8.822, 5.5], [-0.382, 3.041, 5.5], [-2.494, 5.931, 5.5], [-8.248, 5.931, 5.5], [3.26, 5.931, 5.5], [-4.088, 9.878, 7.228], [1.665, 4.096, 7.228], [-4.088, 4.096, 7.228], [-4.542, 6.987, 7.228], [-10.296, 6.987, 7.228], [1.212, 6.987, 7.228], [-2.884, 5.756, 7.483], [-8.638, 5.756, 7.483], [2.87, 5.756, 7.483], [-5.747, 8.646, 7.483], [0.007, 2.865, 7.483], [0.007, 8.646, 7.483], [-7.004, 4.524, 7.822], [-7.004, 10.305, 7.822], [-1.251, 4.524, 7.822], [-1.626, 7.414, 7.822], [-7.38, 7.414, 7.822], [-1.626, 1.633, 7.822], [-2.801, 8.71, 9.6], [2.834, 2.961, 9.612], [-2.838, 3.066, 9.606], [-0.083, 5.898, 9.589], [-5.754, 5.794, 9.629], [0.031, 0.102, 9.597], [-8.999, 5.571, 9.56], [2.395, 5.74, 9.589], [-3.236, 5.882, 9.58], [-5.278, 8.636, 9.591], [0.336, 3.071, 9.557], [-5.349, 2.763, 9.581], [-1.45, 7.279, 11.202], [-7.18, 7.249, 11.164], [-1.485, 1.524, 11.15], [-7.214, 4.341, 11.242], [4.342, 4.389, 11.044], [-1.367, 4.432, 11.268], [-5.829, 8.724, 11.495], [0.004, 2.895, 11.541], [-5.774, 2.951, 11.564], [-2.832, 5.802, 11.581], [-8.634, 5.848, 11.524], [2.954, 5.808, 11.49], [-4.199, 7.47, 12.02], [1.439, 1.473, 11.343], [1.309, 7.024, 12.018], [-4.536, 10.357, 12.036], [1.693, 4.136, 12.028], [-4.306, 4.37, 11.508], [-2.549, 2.654, 14.612], [-0.576, 4.609, 14.584], [-3.324, 5.291, 14.647], [-6.059, 6.064, 14.639], [-8.735, 6.864, 14.567], [0.128, 1.862, 14.541], [1.19, 6.709, 13.836], [-1.437, 7.238, 14.522], [-4.046, 7.792, 13.834], [-6.761, 8.774, 14.527], [2.001, 3.856, 13.828], [-5.314, 3.42, 14.641], [-8.013, 4.097, 14.551], [-4.847, 10.648, 13.834], [3.935, 5.705, 14.484], [-1.455, 1.449, 16.87], [0.475, 3.392, 16.868], [-2.214, 4.16, 16.936], [-4.919, 4.935, 16.949], [-7.627, 5.711, 16.901], [-10.292, 6.459, 16.859], [2.34, 5.304, 16.751], [-0.306, 6.105, 16.926], [-3.02, 6.892, 16.865], [-5.684, 7.643, 16.9], [-8.384, 8.426, 16.904], [-4.146, 2.202, 16.881], [-1.096, 8.781, 16.89], [-3.809, 9.566, 16.84], [-6.438, 10.337, 16.808], [-0.318, 0.311, 19.261], [1.6, 2.238, 19.261], [-1.085, 3.008, 19.261], [-3.77, 3.779, 19.261], [-6.456, 4.55, 19.261], [-9.141, 5.321, 19.261], [3.518, 4.165, 19.261], [0.833, 4.936, 19.261], [-1.852, 5.706, 19.261], [-4.538, 6.477, 19.261], [-7.223, 7.248, 19.261], [2.75, 6.863, 19.261], [0.065, 7.633, 19.261], [-2.62, 8.404, 19.261], [-5.305, 9.175, 19.261], [-2.62, 2.623, 21.564], [-0.702, 4.55, 21.564], [-3.387, 5.321, 21.564], [-6.072, 6.092, 21.564], [-8.757, 6.862, 21.564], [0.065, 1.852, 21.564], [1.216, 6.477, 21.564], [-1.469, 7.248, 21.564], [-4.154, 8.019, 21.564], [-6.839, 8.79, 21.564], [1.983, 3.779, 21.564], [-5.305, 3.394, 21.564], [-7.99, 4.165, 21.564], [-4.921, 10.717, 21.564], [3.901, 5.706, 21.564]]}, "notes_on_the_results": {"warnings": ["The ceramic's top, from which the height is taken, is at its highest O, and 0.24 Å above the bare face's. Of the atoms in its outer 1 Å, 4 of 12 O have risen by 0.22 to 0.24 Å and 6 of 12 O have sunk by 0.11 to 0.40 Å. The rest have kept their heights within 0.1 Å.", "By PET-MAD's energies of known phases, these two would react, by 0.11 eV an atom. This is their contact before any new phase has grown."]}, "run_times": ["search of a film's placings with PET-MAD (120 atoms): 113 s on 16 vCPUs (AMD EPYC).", "r²SCAN+rVV10 relaxation of a slab, 5 runs (60 to 120 atoms): 41 to 303 s each on 16 vCPUs (AMD EPYC, Intel Xeon).", "r²SCAN+rVV10 levels of a slab (120 atoms): 55 s on 16 vCPUs (AMD EPYC)."]}